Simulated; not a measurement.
{"formula": "CsRbMgF4", "space_group": "I4mm", "property": "effective masses", "method": {"name": "r²SCAN without spin–orbit coupling or phonons, as the bare bands' conductivity masses, averaged over each edge's carriers at 300 K", "program": "The DFT code and BoltzTraP2 26.3.1", "known_error": "In our tests against HSE06 with spin–orbit coupling, r²SCAN's mean masses were 8% off for the electrons of 12 semiconductors and 13% off for the holes of nine, which were mostly too light."}, "notes": ["A carrier's mass is the harmonic mean over directions.", "The distance to the next band is the least at one k-point, among the states within 0.1 eV of the edge.", "Coordinates of k are in the reciprocal axes of the conventional cell.", "The remaining notes are on the crystal's structure and ground state.", "The gap of a halide in r²SCAN is typically 25 to 35% too narrow, by our tests."], "structure": {"cell": {"a": 4.117, "c": 14.399}, "sites": [["Cs", "2a", 0, 0, 0], ["Rb", "2a", 0, 0, 0.2964], ["Mg", "2a", 0, 0, 0.656], ["F", "2a", 0, 0, 0.5184], ["F", "2a", 0, 0, 0.7933], ["F", "4b", 0, 0.5, 0.1576]], "relaxed_in": "r²SCAN", "starting_structure": "a calculated one from the Alexandria database"}, "values": {"electron_mass_mₑ": 0.51, "electron_masses_by_direction_mₑ": {"in the ab plane": 0.51, "along c": 0.5}, "electron_density_of_states_mass_mₑ": 0.5, "effective_density_of_conduction_states_at_300_K_per_cm3": 8.9e+18, "conduction_bottom_at": "Γ", "distance_to_the_next_conduction_band_eV": 0.91, "hole_mass_mₑ": 2.9, "hole_masses_by_direction_mₑ": {"in the ab plane": 2.0, "along c": 45}, "hole_density_of_states_mass_mₑ": 7.5, "effective_density_of_valence_states_at_300_K_per_cm3": 5.2e+20, "valence_top_at": "zone-boundary point k = (0.5, 0.5, 0)", "distance_to_the_next_valence_band_eV": 0.0}, "ground_state": {"method": "r²SCAN", "program": "dft", "energy_above_hull_meV_per_atom": 9, "magnetic_order": "none"}, "run_times": {"this_property": ["r²SCAN single point with band energies, 4 runs (7 atoms, 72 k-points): from 5 s (bands at 3 k-points) to 16 s (bands at 218 k-points) on 4 vCPUs (Intel Xeon), summing to 46 s.", "r²SCAN single point with band energies, 2 runs (7 atoms, 72 k-points, bands at 320 k-points): 3 to 8 s each on 16 vCPUs.", "BoltzTraP2, band interpolation and Boltzmann transport (7 atoms, 6 bands, 477 irreducible k-points): 28 s on 4 vCPUs (AMD EPYC).", "Together these used 7.9 vCPU-minutes."]}}